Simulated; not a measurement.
{"formula": "Mg2InSn", "space_group": "P4/mmm", "property": "relaxed structure and formation energy", "method": {"name": "r²SCAN", "program": "dft", "known_error": "On alloys and other crystals with few anions or none in our tests, it missed measured formation enthalpies by 0.05 eV per atom and volumes by 1.5% on average. Its competing phases and elements may have used any of our builds. Put on one zero, their energies agreed within 0.13 meV per atom in nine of ten, but about one magnetic run in fifty ended in another state."}, "notes": ["A learned potential took the relaxation's first steps, and DFT finished it. No distortion of lower symmetry was looked for, except any that an order of spins or orbitals brings, so the crystal may be unstable against one.", "The values with spin–orbit coupling rest on a further run, with no atom moved. All the others leave it out.", "The hull is built from a list of measured and predicted phases of these elements, in the same method. Most of those were relaxed by a learned potential and then loosely by DFT, which in a few left the potential's cell as it was.", "The states at the Fermi level are averaged over about 0.1 eV.", "The formation energy is relative to hcp Mg, tetragonal In and grey Sn.", "Our list of phases has no other structure of this formula, so none was compared.", "r²SCAN puts grey tin, the reference for Sn, about 0.1 eV per atom too far below white tin, the metal (against the real difference in Mehl et al., arXiv:2010.07168). So a metal's formation energy can be about 0.1 eV too high for each Sn atom, as our fit to measured intermetallics also finds, with a wide scatter. That changes its energy above the hull only where elemental Sn is a competing phase."], "structure": {"cell": {"a": 4.621, "c": 4.321}, "sites": [["Mg", "2e", 0, 0.5, 0.5], ["In", "1a", 0, 0, 0], ["Sn", "1c", 0.5, 0.5, 0]], "relaxed_in": "r²SCAN", "before_relaxation": {"source": "a calculated one from the Alexandria database", "space_group": "P4/mmm", "cell": {"a": 4.742, "c": 4.225}, "sites": [["Mg", "2e", 0, 0.5, 0.5], ["In", "1a", 0, 0, 0], ["Sn", "1c", 0.5, 0.5, 0]]}}, "values": {"formation_energy_eV_per_atom": -0.114, "energy_above_hull_meV_per_atom": 82, "cohesive_energy_eV_per_atom": 2.38, "band_gap_eV": 0.0, "states_at_fermi_level_per_eV_per_atom": 0.37, "unenhanced_sommerfeld_coefficient_mJ_per_K2_per_mol_of_atoms": 0.86, "density_g_per_cm3": 5.08, "volume_Å3_per_atom": 23.07, "magnetic_order": "none", "formation_energy_with_spin_orbit_eV_per_atom": -0.114, "band_gap_with_spin_orbit_eV": 0.0, "states_at_fermi_level_with_spin_orbit_per_eV_per_atom": 0.36, "dimensions_of_bonding": 3, "is_polar": false, "nearest_neighbours_Å": {"Mg–In": 3.16, "Mg–Sn": 3.16}, "neighbours": {"Mg": "4 In at 3.16 Å, 4 Sn at 3.16 Å and 4 Mg at 3.27 Å [cuboctahedron]", "In": "8 Mg at 3.16 Å and 4 Sn at 3.27 Å [cuboctahedron]", "Sn": "8 Mg at 3.16 Å and 4 In at 3.27 Å [cuboctahedron]"}, "lowest_mixture_of_other_formulas": [{"formula": "Mg2Sn", "space_group": "Fm-3m", "share_of_atoms": 0.75, "formation_energy_eV_per_atom": -0.26, "structure_is_from": "the Materials Project"}, {"formula": "In", "share_of_atoms": 0.25}], "energy_above_that_mixture_meV_per_atom": 82}, "notes_on_the_results": {"notes": ["The relaxed crystal is itself among the listed phases, one from Alexandria.", "No lower state came from starting with parallel or opposed spins."]}, "run_times": {"relaxation_and_ground_state": ["The learned potential PET-MAD, first guess at the structure, which DFT may not use (4 atoms): 11 s on 4 vCPUs (Intel Xeon).", "r²SCAN single point, 11 runs: from 6 s (4 atoms, 360 k-points, light settings) to 14 s (8 atoms, 192 k-points, spin-polarised, light settings) on 4 vCPUs (AMD EPYC), summing to 1.7 min.", "r²SCAN relaxation (4 atoms, 384 k-points, 5 steps): 13 s on 4 vCPUs (AMD EPYC).", "r²SCAN relaxation (4 atoms, 2,200 k-points, 5 steps): 9 s on 16 vCPUs (AMD EPYC).", "r²SCAN single point with band energies (4 atoms, 490 k-points, bands at 229 k-points): 11 s on 4 vCPUs (AMD EPYC).", "r²SCAN single point with density of states (4 atoms, 1,458 k-points): 16 s on 4 vCPUs (AMD EPYC).", "r²SCAN+SOC single point with density of states (4 atoms, 1,458 k-points): 14 s on 16 vCPUs (AMD EPYC).", "Together these used 16 vCPU-minutes."]}}